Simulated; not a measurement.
{"formula": "LaY2Mg3Ir2Pd", "space_group": "Amm2", "property": "electric field gradients and quadrupole couplings", "method": {"name": "r²SCAN", "program": "our DFT code", "known_error": "These runs use's own PAW data, which differ from the ground state's."}, "notes": ["The gradients are for atoms at rest. Vzz is the tensor's principal value of largest size. A coupling is the size of eQVzz/h, for the isotope's tabulated quadrupole moment Q (Stone, IAEA, INDC(NDS)-0833, 2021). A site's number counts its element's sites in the structure's order.", "Spin–orbit coupling is left out, which can move the gradients at and beside Ir. In our tests it moved some heavy elements' by next to nothing, and Bi's in Bi₂Se₃ by over half."], "caution": "Some of these results are doubtful; see the notes after them.", "values": {"sites": {"La": {"Vzz_1e21_V_per_m2": 1.02, "asymmetry": 0.7, "isotope": "139La", "quadrupole_coupling_size_MHz": 5.06, "highest_NQR_line_MHz": 1.03}, "Y": {"Vzz_1e21_V_per_m2": 4.33, "asymmetry": 0.67}, "Mg1": {"Vzz_1e21_V_per_m2": 0.33, "asymmetry": 0.99, "isotope": "25Mg", "quadrupole_coupling_size_MHz": 1.6, "highest_NQR_line_MHz": 0.423}, "Mg2": {"Vzz_1e21_V_per_m2": -0.84, "asymmetry": 0.05, "isotope": "25Mg", "quadrupole_coupling_size_MHz": 4.06, "highest_NQR_line_MHz": 1.22}, "Ir": {"Vzz_1e21_V_per_m2": 17.9, "asymmetry": 0.85, "Vzz_axis": "along a", "isotope": "191Ir", "quadrupole_coupling_size_MHz": 354, "highest_NQR_line_MHz": 197}, "Pd": {"Vzz_1e21_V_per_m2": 2.57, "asymmetry": 0.18, "isotope": "105Pd", "quadrupole_coupling_size_MHz": 41.0, "highest_NQR_line_MHz": 12.2}}}, "structure": {"cell": {"a": 4.033, "b": 12.818, "c": 7.462}, "sites": [["La", "2a", 0, 0, 0], ["Y", "4d", 0, 0.2088, 0.3677], ["Mg", "2b", 0.5, 0, 0.3377], ["Mg", "4e", 0.5, 0.1254, 0.6947], ["Ir", "4e", 0.5, 0.1691, 0.074], ["Pd", "2a", 0, 0, 0.5707]], "relaxed_in": "r²SCAN", "starting_structure": "a calculated one from the Open Quantum Materials Database"}, "ground_state": {"method": "r²SCAN", "program": "our DFT code", "energy_above_hull_meV_per_atom": 3, "magnetic_order": "none"}, "notes_on_the_results": {"notes": ["By Löwdin's projections in our DFT code, Ir's d orbitals hold 8.35 electrons, and dxy + dx²−y² − (dxz + dyz)/2 − dz² is +0.03, with z along the axis of Vzz. These counts move charge from anions to cations, so they compare only between sites with like neighbours, and to about 0.03 electron. A positive imbalance makes Vzz more positive, but uneven p orbitals, which aren't counted, often outweigh it.", "The gradient at Pd is what is left of large parts that cancel. In our repeats of gradients over 0.3 × 10²¹ V/m² that passed our other checks, our DFT code's and VASP's sizes differed by over a quarter at 3 of 36 sites of Pd.", "The gradient at Ir is less sure than the known error says.", "At La, Y, Mg1, Mg2 and Pd, a coarser mesh of k-points may change the gradient by up to a quarter, or by 0.04 × 10²¹ V/m² where it is small.", "Where the asymmetry is near 1, Vzz's sign and axis say little."]}, "run_times": {"this_property": ["Our DFT code, r²SCAN single point with electric field gradients (9 atoms, 2,112 k-points): 5.3 min on 4 vCPUs (Intel Xeon).", "Our DFT code, r²SCAN single point with electric field gradients on a coarser k-mesh as a check (9 atoms, 960 k-points): 55 s on 4 vCPUs (Intel Xeon).", "Our DFT code, r²SCAN single point (9 atoms, 480 k-points): 48 s on 4 vCPUs (AMD EPYC).", "Together these used 28 vCPU-minutes."]}}